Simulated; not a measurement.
{"material": "Au₃Zn on In₂AsP(001)", "family": "metallic compounds on III–V and II–VI semiconductors", "design": {"semiconductor": "In2AsP", "face": "(001)", "contact": "Au3Zn"}, "name": "Au₃Zn on In₂AsP(001)", "semiconductor": "In2AsP", "semiconductor_face": "(001)", "contact": "Au3Zn", "contact_structure": "relaxed from COD 1510522", "contact_space_group": "Cmce", "spin": "none, so any magnetic order is left out", "terminating_element": null, "segregated_element": null, "method": "Periodic cells of alternating semiconductor and contact, each with two interfaces and its own orientation of the contact, which takes the strain. The learned potential PET-MAD chose each cell's endings and arrangement. Our DFT code then relaxed all but the semiconductor's middle in r²SCAN (with that build's own PAW datasets, at 480 eV). That build's own runs of the bulk crystals set its energies and levels against tables of the crystals' lattices, energies of formation and HSE06 band edges. Those tables and the comparison with measurements were made beforehand, with older builds of our DFT code. A barrier joins r²SCAN's Fermi level to the bulk's HSE06 band edges through the electrostatic potential in that middle, with spin–orbit coupling in the valence edge. It and the interface energy are means of the cell's two interfaces. The interface energy is against the bulk semiconductor and the strained contact, whose strain energy is the learned potential's, at the chemical potentials given, which are in the middle of any range that is left free, and against the pure element for any added atoms. That with no reservoir has each cell at the potentials that favour it least, of those that the two crystals allow with the difference between the two mixed elements held as given. A relaxation has settled once its forces are under 0.12 eV/Å and the next step promises under 0.03 eV, or once they are under 0.35 eV/Å and two steps have gained under 0.03 eV.", "check_against_measurements": {"summary": "This method failed its comparison with measurements on such contacts. Against 47 published barriers of cleanly laid contacts on III–V crystals, nearly all pure metals and two on an antimony-covered face, it was 0.30 eV off (root mean square), and 0.19 eV too low on average. The difference between two contacts on one crystal was 0.22 eV off, which is worse than the 0.17 eV of predicting none, though the difference between two semiconductors under one metal did beat that. These compounds, the ordered alloys and interface energies are unchecked. So these values are this method's, and aren't known to be a real contact's.", "properties": {}}, "notes": ["arsenic's chemical potential is against its layers as r²SCAN relaxed them, which lie much further apart than in grey arsenic", "every interface is clean and at 0 K; the search lets the outer 3 to 4 Å of each crystal mix, which for a reactive metal can take up most or all of the contact, as that may be only 11 Å thick", "the search is short and can miss the lowest arrangement, and the barriers have no image lowering or band bending", "the k-mesh is shifted to leave out the zone's centre, so states at a band's very edge aren't sampled; a negative barrier means that the Fermi level lies in the band, and its size is rough", "VASP supplied the band edges' small steps from the k-mesh to the true extrema, and the spin–orbit shift", "the two mixed elements' chemical potentials differ as the energies of formation of InAs and InP do, or as nearly as the contact allows", "In₂AsP is an ordered crystal, which stands for the alloy with equal parts"], "caution": "Some of these results are doubtful; see the notes after them.", "electron_barrier_eV": 0.05, "hole_barrier_eV": 0.7, "hse06_band_gap_eV": 0.75, "interface_energy_J_per_m2": 0.66, "interface_energy_with_no_reservoir_J_per_m2": 0.88, "values_are": "means over the cells", "cells_without_a_result": 0, "barrier_standard_error_eV": 0.1, "barrier_standard_error_is": "from the 0.14 eV by which such a contact's cells usually scatter", "chemical_potentials_against_the_elements_eV": {"In": -0.37, "As": -0.39, "P": -0.37, "Au": -0.1, "Zn": -0.31}, "cells": [{"contact_face": "(100)", "contact_strains_percent": [6.3, 5.9], "area_angstrom2": 36.1, "formula": "As10Au28In20P8Zn8", "electron_barrier_eV": -0.01, "hole_barrier_eV": 0.76, "interface_energy_J_per_m2": 0.67, "k_mesh": [4, 4, 1], "largest_force_eV_per_angstrom": 0.067, "relaxation_settled": true, "thickest_mixed_layer_angstrom": 0.0, "contact_atoms": 36, "contact_atoms_over_3.6_angstrom_from_the_semiconductors": 28, "structure_from_the_learned_potential": {"lattice_angstrom": [[4.247, 4.248, 0.0], [-4.247, 4.248, 0.0], [4.242, -0.002, 46.361]], "species": ["Au", "Au", "Zn", "Zn", "Au", "Au", "Au", "Au", "In", "In", "As", "As", "In", "In", "P", "P", "In", "In", "As", "As", "In", "In", "P", "P", "In", "In", "As", "As", "In", "In", "P", "P", "In", "In", "As", "As", "In", "In", "P", "P", "In", "In", "As", "As", "In", "In", "Au", "Au", "Au", "Au", "Zn", "Zn", "Au", "Au", "Au", "Au", "Au", "Au", "Au", "Au", "Zn", "Zn", "Au", "Au", "Au", "Au", "Zn", "Zn", "Au", "Au", "Au", "Au", "Au", "Au"], "cartesian_positions_angstrom": [[-0.008, 4.255, -16.015], [-0.006, 0.003, -16.015], [-2.121, 2.139, -15.749], [2.127, 2.133, -15.755], [2.119, 4.251, -14.133], [-2.128, 4.269, -14.127], [0.012, 6.382, -13.929], [-0.013, 2.134, -13.929], [-0.002, 0.013, -12.122], [0.001, 4.262, -12.122], [-2.123, 4.253, -10.516], [2.124, 4.252, -10.515], [2.124, 2.128, -8.947], [2.124, 6.378, -8.948], [0.0, 6.372, -7.501], [-0.0, 2.124, -7.501], [0.0, 0.0, -6.048], [-0.0, 4.248, -6.048], [2.124, 4.248, -4.501], [-2.124, 4.248, -4.501], [2.124, 2.124, -2.952], [2.124, 6.372, -2.952], [0.0, 6.372, -1.5], [-0.0, 2.124, -1.5], [0.0, 0.0, -0.047], [-0.0, 4.248, -0.047], [2.124, 4.248, 1.5], [-2.124, 4.248, 1.5], [2.124, 2.124, 3.048], [2.124, 6.372, 3.048], [0.0, 6.372, 4.501], [-0.0, 2.124, 4.501], [0.0, 0.0, 5.954], [-0.0, 4.248, 5.954], [2.124, 4.248, 7.501], [-2.124, 4.248, 7.501], [2.118, 2.125, 9.044], [2.117, 6.372, 9.045], [-0.006, 6.368, 10.504], [-0.005, 2.119, 10.504], [-0.005, 4.245, 11.948], [-0.005, 8.492, 11.95], [-2.127, 4.236, 13.521], [2.118, 4.236, 13.519], [2.118, 6.359, 15.124], [2.116, 2.114, 15.124], [-0.007, 6.386, 16.929], [-0.007, 2.111, 16.934], [-2.12, 4.242, 17.126], [2.108, 4.242, 17.135], [-0.009, 4.266, 18.76], [-0.002, 0.004, 18.755], [2.112, 2.118, 19.015], [-2.135, 2.123, 19.014], [-1.616, 4.246, 20.863], [-0.012, 6.883, 20.85], [-0.013, 1.611, 20.853], [1.604, 4.245, 20.863], [2.112, 2.121, 22.691], [2.111, 6.374, 22.692], [-0.008, 4.249, 22.97], [-0.005, 0.001, 22.963], [2.117, 4.25, 24.678], [-0.009, 6.376, 24.683], [-0.005, 2.125, 24.682], [-2.13, 4.25, 24.684], [-2.129, 2.128, 26.396], [2.118, 2.132, 26.404], [4.235, 4.251, 26.672], [-0.01, 4.251, 26.671], [0.509, 2.126, 28.51], [2.112, 4.764, 28.5], [-2.136, 3.738, 28.499], [-0.515, 6.373, 28.512]]}, "structure_relaxed_in_r2scan": {"lattice_angstrom": [[4.247, 4.248, 0.0], [-4.247, 4.248, 0.0], [4.243, -0.005, 46.667]], "species": ["Au", "Au", "Zn", "Zn", "Au", "Au", "Au", "Au", "In", "In", "As", "As", "In", "In", "P", "P", "In", "In", "As", "As", "In", "In", "P", "P", "In", "In", "As", "As", "In", "In", "P", "P", "In", "In", "As", "As", "In", "In", "P", "P", "In", "In", "As", "As", "In", "In", "Au", "Au", "Au", "Au", "Zn", "Zn", "Au", "Au", "Au", "Au", "Au", "Au", "Au", "Au", "Zn", "Zn", "Au", "Au", "Au", "Au", "Zn", "Zn", "Au", "Au", "Au", "Au", "Au", "Au"], "cartesian_positions_angstrom": [[-0.004, 4.25, -16.096], [-0.003, -0.003, -16.093], [-2.125, 2.141, -15.755], [2.124, 2.138, -15.793], [2.12, 4.255, -14.118], [-2.124, 4.274, -14.116], [-0.006, 6.384, -13.964], [0.001, 2.136, -13.966], [-0.001, 0.015, -12.1], [-0.001, 4.263, -12.098], [-2.125, 4.252, -10.496], [2.123, 4.252, -10.496], [2.124, 2.127, -8.939], [2.124, 6.375, -8.94], [0.0, 6.372, -7.501], [0.0, 2.124, -7.501], [0.0, 0.0, -6.048], [0.0, 4.248, -6.048], [2.124, 4.248, -4.501], [-2.124, 4.248, -4.501], [2.124, 2.124, -2.952], [2.124, 6.372, -2.952], [0.0, 6.372, -1.5], [0.0, 2.124, -1.5], [0.0, 0.0, -0.047], [0.0, 4.248, -0.047], [2.124, 4.248, 1.5], [-2.124, 4.248, 1.5], [2.124, 2.124, 3.048], [2.124, 6.372, 3.048], [0.0, 6.372, 4.501], [0.0, 2.124, 4.501], [0.0, 0.0, 5.954], [0.0, 4.248, 5.954], [2.124, 4.248, 7.501], [-2.124, 4.248, 7.501], [2.12, 2.124, 9.027], [2.12, 6.372, 9.027], [-0.004, 6.369, 10.461], [-0.003, 2.121, 10.461], [-0.003, 4.245, 11.892], [-0.003, 8.492, 11.892], [-2.127, 4.243, 13.438], [2.12, 4.244, 13.438], [2.122, 6.367, 15.031], [2.119, 2.12, 15.029], [-0.004, 6.367, 16.881], [-0.004, 2.124, 16.883], [-2.117, 4.246, 17.024], [2.112, 4.244, 17.026], [-0.003, 4.251, 18.691], [-0.001, -0.002, 18.656], [2.112, 2.12, 18.981], [-2.135, 2.123, 18.979], [-1.551, 4.245, 20.876], [-0.01, 6.913, 20.807], [-0.014, 1.579, 20.808], [1.545, 4.244, 20.878], [2.115, 2.118, 22.704], [2.113, 6.372, 22.708], [-0.006, 4.25, 23.015], [-0.003, -0.001, 22.925], [2.122, 4.244, 24.748], [-0.021, 6.388, 24.751], [0.008, 2.111, 24.749], [-2.133, 4.252, 24.752], [-2.128, 2.123, 26.484], [2.12, 2.127, 26.574], [4.236, 4.25, 26.808], [-0.006, 4.247, 26.805], [0.564, 2.122, 28.717], [2.115, 4.851, 28.648], [-2.134, 3.653, 28.642], [-0.571, 6.366, 28.72]]}}, {"contact_face": "(310)", "contact_strains_percent": [6.3, 1.1], "area_angstrom2": 72.2, "formula": "As20Au40In40P16Zn14", "electron_barrier_eV": 0.12, "hole_barrier_eV": 0.63, "interface_energy_J_per_m2": 0.64, "k_mesh": [4, 2, 1], "largest_force_eV_per_angstrom": 0.052, "relaxation_settled": true, "thickest_mixed_layer_angstrom": 0.0, "contact_atoms": 54, "contact_atoms_over_3.6_angstrom_from_the_semiconductors": 34, "structure_from_the_learned_potential": {"lattice_angstrom": [[4.247, 4.248, 0.0], [-8.495, 8.496, 0.0], [2.484, -5.896, 42.302]], "species": ["Au", "Zn", "Au", "Au", "Zn", "Au", "Zn", "Au", "Zn", "Au", "Au", "Au", "Au", "Au", "Au", "In", "In", "In", "In", "As", "As", "As", "As", "In", "In", "In", "In", "P", "P", "P", "P", "In", "In", "In", "In", "As", "As", "As", "As", "In", "In", "In", "In", "P", "P", "P", "P", "In", "In", "In", "In", "As", "As", "As", "As", "In", "In", "In", "In", "P", "P", "P", "P", "In", "In", "In", "In", "As", "As", "As", "As", "In", "In", "In", "In", "P", "P", "P", "P", "In", "In", "In", "In", "As", "As", "As", "As", "In", "In", "In", "In", "Au", "Au", "Au", "Au", "Zn", "Au", "Zn", "Au", "Au", "Au", "Zn", "Au", "Au", "Zn", "Au", "Au", "Au", "Zn", "Au", "Au", "Zn", "Au", "Au", "Au", "Au", "Zn", "Au", "Au", "Zn", "Au", "Au", "Au", "Au", "Zn", "Au", "Au", "Zn", "Au", "Au"], "cartesian_positions_angstrom": [[-3.79, 9.063, -16.621], [0.756, 1.211, -16.361], [3.281, 3.409, -16.309], [0.466, 4.018, -15.87], [-1.971, 5.641, -15.485], [-4.143, 4.187, -15.432], [-2.807, 10.54, -14.649], [-5.949, 8.658, -14.778], [2.491, 5.019, -14.419], [-2.363, 7.956, -14.324], [-1.794, 3.4, -14.098], [0.068, 6.094, -13.87], [0.573, 2.006, -13.808], [-4.589, 6.389, -13.781], [-5.088, 10.963, -13.585], [-0.003, 8.384, -12.244], [-4.256, 8.652, -12.199], [0.032, 4.128, -12.011], [0.106, 0.078, -11.942], [-2.117, 8.498, -10.606], [-2.166, 4.25, -10.553], [2.155, 4.276, -10.454], [-6.263, 8.485, -10.46], [-2.134, 6.396, -8.984], [-2.11, 10.569, -8.954], [2.13, 2.129, -8.926], [2.11, 6.421, -8.93], [0.0, 6.372, -7.501], [-4.247, 6.372, -7.501], [-4.247, 10.62, -7.501], [-0.0, 2.124, -7.501], [0.0, 8.496, -6.048], [-4.247, 8.496, -6.048], [0.0, 0.0, -6.048], [-0.0, 4.248, -6.048], [-2.124, 8.496, -4.501], [-6.371, 8.496, -4.501], [2.124, 4.248, -4.501], [-2.124, 4.248, -4.501], [-2.124, 6.372, -2.952], [-2.124, 10.62, -2.952], [2.124, 2.124, -2.952], [2.124, 6.372, -2.952], [0.0, 6.372, -1.5], [-4.247, 6.372, -1.5], [-4.247, 10.62, -1.5], [-0.0, 2.124, -1.5], [0.0, 8.496, -0.047], [-4.247, 8.496, -0.047], [0.0, 0.0, -0.047], [-0.0, 4.248, -0.047], [-2.124, 8.496, 1.5], [-6.371, 8.496, 1.5], [2.124, 4.248, 1.5], [-2.124, 4.248, 1.5], [-2.124, 6.372, 3.048], [-2.124, 10.62, 3.048], [2.124, 2.124, 3.048], [2.124, 6.372, 3.048], [0.0, 6.372, 4.501], [-4.247, 6.372, 4.501], [-4.247, 10.62, 4.501], [-0.0, 2.124, 4.501], [0.0, 8.496, 5.954], [-4.247, 8.496, 5.954], [0.0, 0.0, 5.954], [-0.0, 4.248, 5.954], [-2.124, 8.496, 7.501], [-6.371, 8.496, 7.501], [2.124, 4.248, 7.501], [-2.124, 4.248, 7.501], [-2.132, 6.374, 9.05], [-2.142, 10.62, 9.047], [2.126, 2.125, 9.051], [2.131, 6.369, 9.045], [0.008, 6.364, 10.49], [-4.268, 6.395, 10.495], [0.005, 2.077, 10.511], [-4.254, 10.626, 10.524], [0.013, 4.22, 11.908], [-0.019, 8.507, 11.913], [-4.295, 8.507, 11.974], [-8.472, 8.478, 12.02], [-2.118, 4.271, 13.444], [-2.14, 8.484, 13.472], [2.098, 4.144, 13.527], [-6.361, 8.495, 13.641], [2.034, 6.354, 14.903], [-2.115, 6.37, 15.056], [-2.041, 10.538, 15.13], [-6.29, 10.617, 15.267], [0.056, 6.94, 16.614], [-4.138, 5.707, 16.756], [-0.242, 2.028, 16.693], [-4.075, 10.677, 16.928], [-0.283, 4.494, 17.403], [-2.211, 8.508, 17.403], [-4.769, 8.17, 17.172], [1.977, 3.211, 17.986], [-7.105, 8.729, 17.983], [-2.621, 4.14, 18.538], [1.998, 5.803, 18.303], [-0.996, 6.417, 19.178], [-3.704, 7.07, 19.394], [-0.815, 9.079, 19.522], [-4.748, 9.778, 19.546], [-6.492, 6.988, 20.042], [3.686, 4.128, 20.02], [1.239, 1.889, 20.261], [-1.422, 2.58, 20.623], [0.736, 4.588, 20.408], [-2.147, 5.107, 21.129], [0.07, 7.496, 21.489], [-2.688, 8.733, 21.453], [-4.44, 6.183, 22.036], [-5.529, 8.858, 22.07], [-3.685, 11.155, 22.221], [0.084, 1.103, 22.581], [2.172, 3.23, 22.459], [1.634, 5.89, 22.938], [-0.596, 4.009, 23.029], [-1.927, 6.65, 23.33], [-3.434, 4.099, 23.996], [-2.023, 9.512, 24.072], [-4.178, 7.677, 24.358], [-6.869, 8.17, 24.486], [-4.734, 10.267, 24.491], [1.017, 2.345, 24.788], [2.842, 4.66, 25.006], [0.131, 5.661, 25.175]]}, "structure_relaxed_in_r2scan": {"lattice_angstrom": [[4.247, 4.248, 0.0], [-8.495, 8.496, 0.0], [2.449, -5.951, 42.324]], "species": ["Au", "Zn", "Au", "Au", "Zn", "Au", "Zn", "Au", "Zn", "Au", "Au", "Au", "Au", "Au", "Au", "In", "In", "In", "In", "As", "As", "As", "As", "In", "In", "In", "In", "P", "P", "P", "P", "In", "In", "In", "In", "As", "As", "As", "As", "In", "In", "In", "In", "P", "P", "P", "P", "In", "In", "In", "In", "As", "As", "As", "As", "In", "In", "In", "In", "P", "P", "P", "P", "In", "In", "In", "In", "As", "As", "As", "As", "In", "In", "In", "In", "P", "P", "P", "P", "In", "In", "In", "In", "As", "As", "As", "As", "In", "In", "In", "In", "Au", "Au", "Au", "Au", "Zn", "Au", "Zn", "Au", "Au", "Au", "Zn", "Au", "Au", "Zn", "Au", "Au", "Au", "Zn", "Au", "Au", "Zn", "Au", "Au", "Au", "Au", "Zn", "Au", "Au", "Zn", "Au", "Au", "Au", "Au", "Zn", "Au", "Au", "Zn", "Au", "Au"], "cartesian_positions_angstrom": [[-3.798, 9.1, -16.695], [0.823, 1.244, -16.341], [3.314, 3.45, -16.327], [0.453, 4.027, -15.869], [-1.966, 5.652, -15.484], [-4.132, 4.163, -15.464], [-2.822, 10.573, -14.687], [-5.886, 8.648, -14.77], [2.503, 4.98, -14.386], [-2.362, 8.006, -14.353], [-1.792, 3.396, -14.079], [0.1, 6.068, -13.892], [0.596, 2.012, -13.802], [-4.559, 6.366, -13.816], [-5.091, 10.978, -13.576], [-0.026, 8.378, -12.269], [-4.262, 8.656, -12.226], [0.018, 4.125, -11.992], [0.123, 0.098, -11.943], [-2.129, 8.48, -10.598], [-2.192, 4.25, -10.546], [2.156, 4.266, -10.456], [-6.249, 8.474, -10.452], [-2.136, 6.389, -8.984], [-2.112, 10.559, -8.962], [2.13, 2.119, -8.935], [2.108, 6.412, -8.941], [0.0, 6.372, -7.501], [-4.247, 6.372, -7.501], [-4.247, 10.62, -7.501], [0.0, 2.124, -7.501], [0.0, 8.496, -6.048], [-4.247, 8.496, -6.048], [0.0, 0.0, -6.048], [0.0, 4.248, -6.048], [-2.124, 8.496, -4.501], [-6.371, 8.496, -4.501], [2.124, 4.248, -4.501], [-2.124, 4.248, -4.501], [-2.124, 6.372, -2.952], [-2.124, 10.62, -2.952], [2.124, 2.124, -2.952], [2.124, 6.372, -2.952], [0.0, 6.372, -1.5], [-4.247, 6.372, -1.5], [-4.247, 10.62, -1.5], [0.0, 2.124, -1.5], [0.0, 8.496, -0.047], [-4.247, 8.496, -0.047], [0.0, 0.0, -0.047], [0.0, 4.248, -0.047], [-2.124, 8.496, 1.5], [-6.371, 8.496, 1.5], [2.124, 4.248, 1.5], [-2.124, 4.248, 1.5], [-2.124, 6.372, 3.048], [-2.124, 10.62, 3.048], [2.124, 2.124, 3.048], [2.124, 6.372, 3.048], [0.0, 6.372, 4.501], [-4.247, 6.372, 4.501], [-4.247, 10.62, 4.501], [0.0, 2.124, 4.501], [0.0, 8.496, 5.954], [-4.247, 8.496, 5.954], [0.0, 0.0, 5.954], [0.0, 4.248, 5.954], [-2.124, 8.496, 7.501], [-6.371, 8.496, 7.501], [2.124, 4.248, 7.501], [-2.124, 4.248, 7.501], [-2.124, 6.374, 9.052], [-2.13, 10.62, 9.048], [2.133, 2.127, 9.054], [2.136, 6.369, 9.048], [0.012, 6.371, 10.492], [-4.256, 6.401, 10.492], [0.01, 2.097, 10.51], [-4.242, 10.641, 10.51], [0.022, 4.234, 11.93], [-0.014, 8.514, 11.919], [-4.28, 8.522, 11.966], [-8.451, 8.493, 12.012], [-2.122, 4.284, 13.448], [-2.128, 8.511, 13.463], [2.131, 4.156, 13.51], [-6.342, 8.526, 13.622], [2.026, 6.354, 14.907], [-2.109, 6.391, 15.064], [-2.019, 10.572, 15.125], [-6.213, 10.647, 15.271], [0.072, 6.906, 16.62], [-4.148, 5.75, 16.801], [-0.199, 2.045, 16.654], [-4.027, 10.677, 16.935], [-0.284, 4.464, 17.431], [-2.206, 8.439, 17.355], [-4.784, 8.19, 17.165], [1.992, 3.202, 17.984], [-7.104, 8.742, 18.016], [-2.678, 4.132, 18.57], [2.05, 5.796, 18.265], [-1.024, 6.383, 19.159], [-3.726, 7.094, 19.453], [-0.859, 9.093, 19.49], [-4.731, 9.773, 19.536], [-6.526, 6.984, 20.062], [3.688, 4.149, 20.01], [1.251, 1.886, 20.252], [-1.446, 2.566, 20.612], [0.721, 4.552, 20.376], [-2.178, 5.098, 21.131], [0.048, 7.491, 21.466], [-2.657, 8.747, 21.48], [-4.476, 6.183, 22.068], [-5.536, 8.861, 22.066], [-3.682, 11.151, 22.247], [0.079, 1.098, 22.576], [2.191, 3.231, 22.432], [1.627, 5.9, 22.956], [-0.572, 4.011, 22.986], [-1.934, 6.608, 23.334], [-3.486, 4.102, 23.98], [-2.061, 9.473, 24.126], [-4.206, 7.644, 24.408], [-6.871, 8.181, 24.51], [-4.744, 10.254, 24.478], [1.007, 2.4, 24.771], [2.822, 4.634, 25.017], [0.143, 5.632, 25.196]]}}], "notes_on_the_results": {"notes": ["at electron barriers under 0.10 eV the Fermi level is inside r²SCAN's own conduction band, whose electrons may hold the barrier up", "the search could add or remove atoms at the chemical potentials given, as if from a reservoir, and the interface energy includes what that gained; had the two crystals been their only source, with pure elements left over or the alloy's proportions shifted, the same cells would give 0.88 J/m², or less if those elements reacted in turn", "along (001) this ordered alloy is a stack of pure planes, and the search tried only three of each face's four endings, so which parent compound's layer meets the contact, and a surplus of up to a plane, may come from that limit or from only a slight preference"]}, "run_times": ["structure search with the learned potential PET-MAD, 2 runs (74 to 130 atoms): 279 to 445 s each on 16 vCPUs (Intel Xeon).", "r²SCAN relaxation of a contact's cell in our DFT code, 2 runs (74 to 130 atoms): 64 to 119 s each on 16 vCPUs (AMD EPYC).", "r²SCAN single point of a contact's cell in our DFT code (74 atoms): 77 s on 16 vCPUs (AMD EPYC).", "r²SCAN single point of the bulk semiconductor in our DFT code (4 atoms): 8 s on 16 vCPUs (Intel Xeon).", "r²SCAN single points of the bulk references in our DFT code, 6 runs (1 to 16 atoms): 4 to 73 s each on 8 vCPUs (AMD EPYC, Intel Xeon).", "r²SCAN single points of the bulk references in our DFT code (2 atoms): 4 s on 16 vCPUs (AMD EPYC).", "r²SCAN single point of a contact's cell in our DFT code (130 atoms): 56 s on 32 vCPUs (AMD EPYC)."]}